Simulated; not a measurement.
{"formula": "TiS2", "space_group": "R-3m", "property": "surface energy and band edges", "of": {"face": "(0 0 0 1)", "termination": "S, with Ti at 1.40 Å beneath it as cut"}, "method": {"name": "r²SCAN+rVV10 on a slab, with HSE06 for the band edges that are marked so", "program": "dft", "known_error": "In our tests on ten faces, ionisation energies were on average 0.4 eV off in HSE06 and 0.8 in r²SCAN, and up to 1.1 and 1.7 too low (MgO), and seven faces' affinities 0.3 and 0.4 eV off on average, and up to 0.9 and 1.2; the surface energy is untested."}, "notes": ["Layers, chains or molecules can stay where the learned potential left them, with forces under the limit, so the outer atoms' moves are unsure.", "The cut breaks no bond between nearest neighbours.", "The slab is bare and stoichiometric. A learned potential (PET-OMat) chose its cut and starting positions, from which r²SCAN+rVV10 relaxed it, with its middle held. A reconstruction may have been missed."], "caution": "The crystal's structure or ground state is in some doubt; see the notes after the results.", "structure": {"cell": {"a": 3.41, "c": 18.91}, "sites": [["Ti", "3a", 0, 0, 0], ["S", "6c", 0, 0, 0.4076]], "relaxed_in": "r²SCAN+rVV10", "starting_structure": "a calculated one from the Materials Project", "slab": {"atoms": 9, "thickness_A": 18.9, "surface_cell": {"a": 3.41, "b": 3.41, "gamma": 120.0}}}, "values": {"surface_energy_J_per_m2": 0.11, "cleavage_energy_meV_per_A2": 14.1, "ionisation_energy_eV": 6.08, "electron_affinity_eV": 5.92, "ionisation_energy_hse06_eV": 6.29, "electron_affinity_hse06_eV": 5.64, "gap_at_face_eV": 0.16, "tensile_surface_stress_averaged_over_directions_N_per_m": 0.0, "outer_atoms_move_out_from_slab_middle_A": {"S": 0.02}}, "ground_state": {"method": "r²SCAN+rVV10", "program": "dft", "energy_above_hull_meV_per_atom": 27, "magnetic_order": "none"}, "notes_on_the_results": {"notes": ["The remaining notes are on the crystal's structure and ground state.", "The crystal's relaxation moved far from the starting structure.", "The crystal lies 27 meV per atom above another structure of this formula, one from the Materials Project in space group P-3m1.", "In r²SCAN+rVV10, a gap as narrow as this crystal's is often half the real one, or less."]}, "run_times": {"this_property": ["The learned potential PET-OMat, first guess at the structure, which DFT may not use (3 atoms): 8 s on 4 vCPUs (Intel Xeon).", "The learned potential PET-OMat, screening and relaxations of candidate slabs (at most 128 atoms, 12 faces): 36 s on 16 vCPUs (Intel Xeon).", "r²SCAN+rVV10 relaxation in a fixed cell, 2 runs (49 k-points, cell with vacuum): 21 s (6 atoms, 3 steps) and 21 s (9 atoms, 2 steps) on 4 vCPUs (AMD EPYC).", "r²SCAN+rVV10 single point, 4 runs: from 4 s (6 atoms, 25 k-points, cell with vacuum) to 9 s (6 atoms, 81 k-points, cell with vacuum) on 4 vCPUs (AMD EPYC), summing to 27 s.", "r²SCAN+rVV10 single point with band energies, 3 runs: from 5 s (3 atoms, 256 k-points, bands at 1 k-point) to 9 s (9 atoms, 81 k-points, bands at 19 k-points, cell with vacuum) on 4 vCPUs (AMD EPYC), summing to 19 s.", "HSE06 single point with band energies (3 atoms, 256 k-points, bands at 1 k-point): 12 s on 16 vCPUs (AMD EPYC).", "HSE06 single point, 2 runs: 9 s (3 atoms, 256 k-points) and 19 s (6 atoms, 25 k-points, cell with vacuum) on 16 vCPUs.", "Together these used 27 vCPU-minutes."]}}